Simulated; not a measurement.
{"title": "SiH₂Cl₂(g) → SiHCl₂* + H*, at the two atoms of one dimer (bare Si and bare Si) on Si(001)-2×1, with one As atom just under the site", "sort": "dissociative adsorption", "process": "epitaxy on Si from the vapour, or its doping, pretreatment or contamination", "equation": "SiH₂Cl₂(g) → SiHCl₂* + H*", "surface": "Si(001)-2×1, with one As atom just under the site: rows of dimers, eight to a cell. It is clean. The site is the two atoms of one dimer (Si and Si), which are bare. In the equation, * marks a group on the surface.", "molecules": ["dichlorosilane"], "series": [{"series": "dissociative adsorption, as a guest atom changes (reaction: SiH₂Cl₂(g) → SiHCl₂* + H*; crystal: Si; face: (001)-2×1; cover of the other sites: none; at the two atoms of one dimer (bare Si and bare Si))", "what_changes": "a guest atom", "here": "with one As atom just under the site"}, {"series": "dissociative adsorption, as the reaction changes (crystal: Si; face: (001)-2×1; cover of the other sites: none; a guest atom: with one As atom just under the site; at the two atoms of one dimer (bare Si and bare Si))", "what_changes": "the reaction", "here": "SiH₂Cl₂(g) → SiHCl₂* + H*"}], "method": {"slab": "The slab has 7 atomic layers, and was built at the bulk's r²SCAN+rVV10 lattice constants. Its lowest two layers are held, as is the underside's ending of H. The top's reconstruction and cover were chosen, and weren't tested against others. For this record DFT relaxed all but the 64 held atoms of the slab's 144 (Si₁₁₁AsH₃₂), in a periodic cell of 15.37 by 15.37 Å at 90° (2.36 nm²) that is 25 Å high.", "dft": "Plane-wave PAW DFT in our DFT code, with a cutoff of 510 eV (around which the plane waves fade out), the single k-point (0.25, 0.25), Gaussian smearing of 0.02 eV and a dipole correction. Each gas is one molecule in a box, at the same cutoff. Structures were converged on r²SCAN+rVV10's own forces, to 0.03 eV/Å unless a doubt says otherwise, by our optimiser, in which a learned potential only chooses the next point. Each energy is then a single point with a search for lower electronic states, magnetic ones included. The values in HSE06-D3(BJ), rev-vdW-DF2 and RPBE are such single points on r²SCAN+rVV10's structures, and not those methods' own minima or saddles. RPBE has no dispersion term, so can put a state that dispersion binds, as it does a large adsorbed molecule, far too high.", "search": "Paths were searched with the potential PET-MAD (PET-MAD-S 1.6, learned from r²SCAN without spin), with D3(BJ) added. From 2 choices of reacting atoms it relaxed 208 poses with the bonds half made, tried to climb from 29 of them to saddles, and drove the bonds from 20 other starts, and found 18 paths, repeats included. Some of those tries were on this slab with its other bare atoms of group IV capped by H, since the potential can let them catch the fragments. A saddle from there was only a first guess on the bare slab. 4 of the lowest paths were then tried in DFT. The record gives one that runs downhill from the gas if there is one, and otherwise the lowest, preferring those without side reactions. Each saddle has a negative curvature in DFT, and was followed down on both sides. A lower path, or another reaction altogether, may exist. Any barrier between the gas and the path's start wasn't searched for in DFT.", "zero_point_terms": "They are harmonic, from the vibrations of 11 atoms at and around the reacting bonds, with all the others held. Each is for r²SCAN+rVV10's own states, and needn't suit a method whose value is between others."}, "known_errors": ["This sort of step missed our check against measurements. Against 3 measured activation energies of hydrides' and HCl's sticking on Si(001) and Ge(001), with zero-point terms added and the lowest of our mechanisms for each, r²SCAN+rVV10 was off by 0.33 eV on average (98% of their mean size), and too low in each. On the same structures the error was 0.26 eV (77%) in HSE06-D3(BJ), 0.21 eV (62%) in rev-vdW-DF2, 0.19 eV (57%) in RPBE. An apparent activation energy of sticking is only a rough measure of the saddle's energy from the gas.", "In 94 random steps of this kind, a second search with two to four times the tries found a path more than 0.1 eV lower, or one with no barrier, in 6, where barriers averaged 1.0 eV. Six slower ones hadn't ended, and neither search can find a mechanism that wasn't among its routes.", "On our structures, mostly of non-metals, VASP's single points repeated 133 of r²SCAN+rVV10's barriers to 0.008 eV on average (1% of their mean size), and 159 reaction energies to 0.012 eV (1%). A finer k-mesh moved such values by under 0.01 eV on average (under 1%), and by 0.17 eV at most.", "Energies are electronic ones, extrapolated to no smearing, with no zero-point, thermal or entropy terms and no spin–orbit coupling. They hold for this slab and coverage, and the slab's size wasn't varied for this case."], "reacting_bonds": {"site_and_mechanism": "SiHCl₂ goes to a surface Si atom and H to the other", "bonds_to_form": ["Si145–Si12", "H148–Si11"], "bonds_to_break": ["Si145–H148"]}, "outcome": "One saddle was found on the path.", "values": [{"quantity": "barrier", "definition": "The energy of the saddle less that of the adsorbed complex. The path itself starts 0.05 eV above the latter, and no barrier between those two was calculated.", "eV": {"r²SCAN+rVV10": 0.27, "HSE06-D3(BJ)": 0.32, "rev-vdW-DF2": 0.37, "RPBE": 0.18}, "agreement": "The slab's 3 methods with dispersion span 0.10 eV, or 37% of r²SCAN+rVV10's value.", "zero_point_term_to_add_eV": {"r²SCAN+rVV10": 0.0}}, {"quantity": "saddle's energy from the gas", "definition": "The energy of the saddle less that of the reactants apart. It's negative where the saddle lies below the gas's level.", "eV": {"r²SCAN+rVV10": -0.17, "HSE06-D3(BJ)": -0.37, "rev-vdW-DF2": -0.04, "RPBE": 0.49}, "agreement": "The slab's 3 methods with dispersion agree on the sign, and span 0.33 eV, or 194% of r²SCAN+rVV10's value. RPBE, without dispersion, has the opposite sign to r²SCAN+rVV10.", "zero_point_term_to_add_eV": {"r²SCAN+rVV10": -0.01}}, {"quantity": "reverse barrier", "definition": "The energy of the saddle less that of the path's end.", "eV": {"r²SCAN+rVV10": 2.24, "HSE06-D3(BJ)": 2.23, "rev-vdW-DF2": 2.1, "RPBE": 2.09}, "agreement": "The slab's 3 methods with dispersion span 0.14 eV, or 6% of r²SCAN+rVV10's value.", "zero_point_term_to_add_eV": {"r²SCAN+rVV10": -0.04}}, {"quantity": "largest rise", "definition": "Each method's own largest rise from one state to a later one, between the reactants and the products, among the states that it calculated. In r²SCAN+rVV10 it's from the adsorbed complex to the saddle.", "eV": {"r²SCAN+rVV10": 0.27, "HSE06-D3(BJ)": 0.32, "rev-vdW-DF2": 0.37, "RPBE": 0.49}, "agreement": "The slab's 3 methods with dispersion span 0.10 eV, or 37% of r²SCAN+rVV10's value.", "zero_point_term_to_add_eV": {"r²SCAN+rVV10": 0.0}}, {"quantity": "adsorption energy", "definition": "The energy of the adsorbed complex less that of the reactants apart. It's negative where the gas binds, before it reacts. Only places near the reacting sites were searched.", "eV": {"r²SCAN+rVV10": -0.45, "HSE06-D3(BJ)": -0.69, "rev-vdW-DF2": -0.41, "RPBE": 0.31}, "agreement": "The slab's 3 methods with dispersion agree on the sign, and span 0.28 eV, or 62% of r²SCAN+rVV10's value. RPBE, without dispersion, has the opposite sign to r²SCAN+rVV10.", "zero_point_term_to_add_eV": {"r²SCAN+rVV10": 0.0}}, {"quantity": "reaction energy", "definition": "The energy of the path's end less that of the reactants apart. It's negative where the step releases energy. The product is the minimum in which this path ends, and may not be the lowest.", "eV": {"r²SCAN+rVV10": -2.42, "HSE06-D3(BJ)": -2.59, "rev-vdW-DF2": -2.15, "RPBE": -1.6}, "agreement": "The slab's 3 methods with dispersion agree on the sign, and span 0.44 eV, or 18% of r²SCAN+rVV10's value. RPBE, without dispersion, has the same sign as r²SCAN+rVV10.", "zero_point_term_to_add_eV": {"r²SCAN+rVV10": 0.03}}], "rate_constants": {"about": "log₁₀ of rates in s⁻¹ over one saddle at one site, by harmonic transition-state theory. Each takes its method's energies, and r²SCAN+rVV10's quantum vibrations of the atoms that the zero-point terms cover, with those under 50 cm⁻¹ raised to that. The spread is that of the methods with dispersion. It isn't the whole error, since tunnelling, other paths, anharmonic motion and the other atoms' entropy are left out. None is given where a barrier is too low for the theory, or from a molecule that the method binds by under 3kT. They haven't been checked against measurements, and aren't rates of growth or etching.", "tables": [{"of": "From the gas over the saddle. It's for a free site and an ideal gas at 1 Torr, and holds while adsorbed molecules mostly desorb again. None is given where they would mostly fill the site.", "rates": [{"celsius": 400, "log10_per_second": {"r²SCAN+rVV10": 1.9, "HSE06-D3(BJ)": 3.3, "rev-vdW-DF2": 0.9, "RPBE": -3.1}, "spread_in_decades": 2.4}, {"celsius": 600, "log10_per_second": {"r²SCAN+rVV10": 1.8, "HSE06-D3(BJ)": 2.9, "rev-vdW-DF2": 1.0, "RPBE": -2.1}, "spread_in_decades": 1.9}, {"celsius": 800, "log10_per_second": {"r²SCAN+rVV10": 1.7, "HSE06-D3(BJ)": 2.6, "rev-vdW-DF2": 1.1, "RPBE": -1.4}, "spread_in_decades": 1.5}, {"celsius": 1000, "log10_per_second": {"r²SCAN+rVV10": 1.7, "HSE06-D3(BJ)": 2.5, "rev-vdW-DF2": 1.2, "RPBE": -0.9}, "spread_in_decades": 1.3}]}, {"of": "From the adsorbed complex over the saddle. The molecule can desorb instead, so this doesn't rank gases by how readily they react.", "rates": [{"celsius": 400, "log10_per_second": {"r²SCAN+rVV10": 9.7, "HSE06-D3(BJ)": 9.4, "rev-vdW-DF2": 9.1, "RPBE": null}, "spread_in_decades": 0.6}, {"celsius": 600, "log10_per_second": {"r²SCAN+rVV10": 10.2, "HSE06-D3(BJ)": 9.9, "rev-vdW-DF2": 9.7, "RPBE": null}, "spread_in_decades": 0.5}, {"celsius": 800, "log10_per_second": {"r²SCAN+rVV10": 10.5, "HSE06-D3(BJ)": 10.3, "rev-vdW-DF2": 10.1, "RPBE": null}, "spread_in_decades": 0.4}, {"celsius": 1000, "log10_per_second": {"r²SCAN+rVV10": 10.7, "HSE06-D3(BJ)": 10.5, "rev-vdW-DF2": 10.3, "RPBE": null}, "spread_in_decades": 0.4}]}, {"of": "Backwards from the path's end over the saddle.", "rates": [{"celsius": 400, "log10_per_second": {"r²SCAN+rVV10": -3.7, "HSE06-D3(BJ)": -3.6, "rev-vdW-DF2": -2.7, "RPBE": -2.6}, "spread_in_decades": 1.0}, {"celsius": 600, "log10_per_second": {"r²SCAN+rVV10": 0.1, "HSE06-D3(BJ)": 0.2, "rev-vdW-DF2": 0.9, "RPBE": 1.0}, "spread_in_decades": 0.8}, {"celsius": 800, "log10_per_second": {"r²SCAN+rVV10": 2.5, "HSE06-D3(BJ)": 2.6, "rev-vdW-DF2": 3.2, "RPBE": 3.2}, "spread_in_decades": 0.7}, {"celsius": 1000, "log10_per_second": {"r²SCAN+rVV10": 4.2, "HSE06-D3(BJ)": 4.2, "rev-vdW-DF2": 4.7, "RPBE": 4.8}, "spread_in_decades": 0.5}]}]}, "notes": ["The first path began above the adsorbed complex, and had its top at -0.10 eV from the reactants apart in r²SCAN+rVV10. So the potential also drove the step's bonds from that complex, and DFT tried the lowest of those paths. This record gives the second path. The first's last energy is -2.16 eV.", "HSE06-D3(BJ)'s values are less sure, since the program warned of the surface before the step, the saddle, the path's end and the adsorbed complex (dispersion reference change, gap may close)."], "states": {"about": "All of these are r²SCAN+rVV10's, unless a key names another method. An atom's number is its place in the cell, and a bonded neighbour is any atom within about 1.3 times the sum of the covalent radii, which at a saddle can be a mere contact. Energies count from the surface before the step, with any arriving gas far away. An imaginary wavenumber is from DFT's curvature along a direction that the optimiser's model gave, so its size is a lower limit. Stiff vibrations are the harmonic ones above 1300 cm⁻¹, of the atoms around the reacting bonds alone. Bader's charges are left out where their basins were doubtful, and on a slab with covalent bonds between like atoms, where their signs can mislead. Löwdin's are on another scale, and are too positive by the electrons that their orbitals miss, as their mean shows. Atoms' moments are Hirshfeld's. A slab's gap and edges are those of the whole thin slab at its k-points, surface states and underside included, so they aren't the material's own. Those points omit Γ, so they can overstate even the slab's gap, and serve only to compare states. Where a molecule has no bound empty level, its LUMO is a state of its box. The dipole is the whole cell's, and is positive where its positive end is on top.", "in_order": [{"state": "the surface before the step", "is": "a minimum", "bonded_neighbours_Å": {"Si11": "Si12 2.37, Si27 2.41, As23 2.50", "Si12": "Si28 2.31, Si24 2.32, Si11 2.37"}, "loewdin_charges_e": {"Si11": -0.08, "Si12": 0.15, "mean of all atoms": 0.04}, "moments_muB": {"cell": 1.0, "Si12": 0.25, "Si7": 0.12, "Si15": 0.11}, "gap_eV": {"r²SCAN+rVV10": 0.23, "HSE06-D3(BJ)": 0.38}, "band_edges_from_the_vacuum_eV": {"r²SCAN+rVV10": {"highest_filled": -4.98, "lowest_empty": -4.75}, "HSE06-D3(BJ)": {"highest_filled": -4.93, "lowest_empty": -4.55}}, "dipole_e_Å": -0.38}, {"state": "the arriving gas", "is": "a molecule of SiH₂Cl₂", "lengths_Å": {"Si145–H148": 1.47}, "stiff_vibrations_per_cm": [2268, 2280], "bonded_neighbours_Å": {"Si145": "H148 1.47, H149 1.47, Cl146 2.04, Cl147 2.04", "H148": "Si145 1.47"}, "loewdin_charges_e": {"Si145": 0.97, "H148": -0.08, "mean of all atoms": 0.07}, "homo_lumo_gap_eV": {"r²SCAN+rVV10": 7.38, "HSE06-D3(BJ)": 8.03}}, {"state": "the adsorbed complex", "is": "a minimum off the path, the lowest that was found with the gas whole, which may lie at another site", "energy_eV": -0.45, "lengths_Å": {"Si145–H148": 1.51, "H148–Si11": 2.09, "Si145–Si11": 3.39}, "stiff_vibrations_per_cm": [1935, 2265], "bonded_neighbours_Å": {"Si11": "Si27 2.33, Si12 2.35, As23 2.39", "Si145": "H149 1.47, H148 1.51, Cl146 2.02, Cl147 2.04", "H148": "Si145 1.51"}, "loewdin_charges_e": {"Si11": 0.27, "Si145": 0.96, "H148": -0.11, "mean of all atoms": 0.04}, "moments_muB": {"cell": 1.0, "Si8": 0.45}, "gap_eV": {"r²SCAN+rVV10": 0.25, "HSE06-D3(BJ)": 0.49}, "dipole_e_Å": -0.3}, {"state": "the path's start", "is": "a minimum", "energy_eV": -0.4, "lengths_Å": {"Si145–Si12": 4.43, "H148–Si11": 1.94, "Si145–H148": 1.52}}, {"state": "the saddle", "is": "a saddle", "energy_eV": -0.17, "lengths_Å": {"Si145–Si12": 2.89, "H148–Si11": 1.66, "Si145–H148": 1.63}, "angles_deg": {"H148–Si145–Si12": 80, "Si145–H148–Si11": 118}, "imaginary_wavenumber_per_cm": 96, "stiff_vibrations_per_cm": [1569, 2266], "bonded_neighbours_Å": {"Si11": "H148 1.66, Si27 2.35, Si12 2.36, Si145 2.82, As23 2.39", "Si12": "Si11 2.36, Si28 2.37, Si24 2.38, Si145 2.89", "Si145": "H149 1.47, H148 1.63, Cl146 2.03, Cl147 2.07, Si11 2.82, Si12 2.89", "H148": "Si145 1.63, Si11 1.66"}, "loewdin_charges_e": {"Si11": 0.3, "Si12": -0.17, "Si145": 0.94, "H148": -0.07, "mean of all atoms": 0.04}, "moments_muB": {"cell": 1.0, "Si8": 0.53}, "gap_eV": {"r²SCAN+rVV10": 0.32, "HSE06-D3(BJ)": 0.62}, "dipole_e_Å": -0.37}, {"state": "the path's end", "is": "a minimum", "energy_eV": -2.42, "lengths_Å": {"Si145–Si12": 2.33, "H148–Si11": 1.49, "Si145–H148": 3.83}, "stiff_vibrations_per_cm": [2175, 2220], "bonded_neighbours_Å": {"Si11": "H148 1.49, Si27 2.36, Si12 2.40, As23 2.40", "Si12": "Si145 2.33, Si28 2.35, Si24 2.36, Si11 2.40", "Si145": "H149 1.48, Cl147 2.05, Cl146 2.06, Si12 2.33", "H148": "Si11 1.49"}, "loewdin_charges_e": {"Si11": 0.24, "Si12": -0.01, "Si145": 0.81, "H148": -0.03, "mean of all atoms": 0.04}, "moments_muB": {"cell": 1.0, "Si8": 0.55}, "gap_eV": {"r²SCAN+rVV10": 0.35, "HSE06-D3(BJ)": 0.67}, "dipole_e_Å": -0.46}]}, "structures": {"about": "Positions in Å of the reacting groups and the atoms that hold them, with the vacuum along +z. The slab is periodic in its plane, so two bonded atoms may be printed a cell apart. The minima and saddles are r²SCAN+rVV10's.", "the path's start": "Si11 8.70 7.75 14.57; Si12 10.94 7.66 15.27; As23 7.84 5.70 13.69; Si24 11.42 5.83 13.80; Si27 7.78 9.75 13.81; Si28 11.42 9.49 13.81; Si145 7.19 7.09 17.58; Cl146 7.27 8.98 18.31; Cl147 5.28 6.51 17.20; H148 7.88 7.17 16.23; H149 7.87 6.15 18.47", "the saddle": "Si11 8.61 7.73 14.62; Si12 10.90 7.66 15.16; As23 7.82 5.66 13.71; Si24 11.42 5.79 13.79; Si27 7.79 9.77 13.78; Si28 11.42 9.53 13.79; Si145 9.08 7.31 17.37; Cl146 9.72 9.09 18.12; Cl147 7.45 6.84 18.57; H148 8.00 7.52 16.16; H149 9.90 6.10 17.44", "the path's end": "Si11 8.36 7.72 14.93; Si12 10.76 7.67 14.94; As23 7.82 5.70 13.75; Si24 11.42 5.73 13.77; Si27 7.80 9.70 13.78; Si28 11.42 9.58 13.73; Si145 11.54 7.79 17.13; Cl146 11.00 9.62 17.90; Cl147 10.68 6.29 18.24; H148 7.81 7.55 16.31; H149 13.01 7.67 17.27"}, "run_times": ["relaxations with the learned potential PET-MAD and D3(BJ) (144 atoms): 66 s on 8 vCPUs (Intel Xeon).", "r²SCAN+rVV10 relaxation in our DFT code, with the learned potential PET-MAD choosing the steps, 7 runs (144 to 149 atoms): 346 to 1,182 s each on 16 vCPUs (AMD EPYC, Intel Xeon).", "r²SCAN+rVV10 single point in our DFT code, with a search for lower electronic states, 13 runs (144 to 149 atoms): 237 to 785 s each on 16 vCPUs (AMD EPYC, AMD EPYC 9755, Intel Xeon).", "search for the step's paths with the learned potential PET-MAD and D3(BJ), 2 runs (149 to 163 atoms): 2,286 to 4,686 s each on 16 vCPUs (AMD EPYC, Intel Xeon).", "r²SCAN+rVV10 relaxation of a molecule in our DFT code, with the learned potential PET-MAD choosing the steps (5 atoms): 17 s on 8 vCPUs (AMD EPYC).", "r²SCAN+rVV10 single point of a molecule in our DFT code, with a search for lower electronic states (5 atoms): 21 s on 8 vCPUs (AMD EPYC).", "r²SCAN+rVV10 search for saddles and their ends in our DFT code, with the learned potential PET-MAD choosing the steps, 2 runs (149 atoms): 3,685 to 4,118 s each on 16 vCPUs (AMD EPYC, AMD EPYC 9755).", "rev-vdW-DF2 single point of a molecule in our DFT code, with a search for lower electronic states (5 atoms): 11 s on 8 vCPUs (AMD EPYC).", "RPBE single point of a molecule in our DFT code, with a search for lower electronic states (5 atoms): 7 s on 8 vCPUs (AMD EPYC).", "HSE06-D3(BJ) single point of a molecule in our DFT code, with a search for lower electronic states (5 atoms): 16 s on 8 vCPUs (AMD EPYC).", "rev-vdW-DF2 single point in our DFT code, with a search for lower electronic states (144 atoms): 157 s on 16 vCPUs (AMD EPYC).", "RPBE single point in our DFT code, with a search for lower electronic states (144 atoms): 150 s on 16 vCPUs (AMD EPYC).", "HSE06-D3(BJ) single point in our DFT code, with a search for lower electronic states (144 atoms): 23 s on one H200.", "rev-vdW-DF2 single points on 3 structures in our DFT code, with a search for lower electronic states, 2 runs (149 atoms): 591 to 701 s each on 16 vCPUs (AMD EPYC 9755, Intel Xeon).", "RPBE single points on 3 structures in our DFT code, with a search for lower electronic states, 2 runs (149 atoms): 522 to 569 s each on 16 vCPUs (AMD EPYC 9755, Intel Xeon).", "HSE06-D3(BJ) single points on 3 structures in our DFT code, with a search for lower electronic states, 2 runs (149 atoms): 80 to 94 s each on one H100.", "r²SCAN+rVV10 force constants by finite differences in our DFT code, 6 runs (144 to 149 atoms): 1,179 to 3,923 s each on 16 vCPUs (AMD EPYC, AMD EPYC 9755, Intel Xeon).", "r²SCAN+rVV10 force constants by finite differences in our DFT code (5 atoms): 58 s on 8 vCPUs (AMD EPYC).", "search for paths from the adsorbed complex with the learned potential PET-MAD and D3(BJ) (149 atoms): 2,234 s on 8 vCPUs (AMD EPYC).", "r²SCAN+rVV10 search for a saddle in our DFT code, with the learned potential PET-MAD choosing the steps (149 atoms): 1,436 s on 16 vCPUs (Intel Xeon)."]}